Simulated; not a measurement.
{"formula": "RbMnGeBr5", "space_group": "C2/c", "property": "refractive index and optical absorption", "method": {"name": "r²SCAN+U+rVV10 by independent particles, moved to HSE06's gap, without excitons, local fields, phonons or spin–orbit coupling", "program": "dft", "known_error": "We have no test on magnets, and in our tests on 54 other crystals with direct gaps over 1.2 eV, it missed the refractive index measured below the gap by 3% on average."}, "notes": ["In a magnet one shift for all transitions is crude, and those within an ion's own shell, which colour many such crystals, are missing.", "The onsets share the error of HSE06's gap. We have no test on such magnets, and in our tests on 44 magnetic insulators of 3d metals HSE06 missed the measured gap by 0.7 eV on average.", "The remaining notes are on the crystal's structure and ground state.", "In our tests on five chlorides and bromides, the gap in r²SCAN with a U was up to 1.5 eV too narrow.", "r²SCAN+U+rVV10 can choose the wrong magnetic order, or give one to a crystal that really has none."], "values": {"refractive_index_at_long_wavelengths": 2.0, "electronic_permittivity": 4.02, "refractive_index_at_589_nm": 2.11, "refractive_index_at_589_nm_by_polarisation": {"perpendicular to the bc plane": 2.05, "along b": 2.06, "along c": 2.22}, "birefringence_at_long_wavelengths": 0.118, "birefringence_at_589_nm": 0.17, "abbe_number": 11, "onset_of_direct_absorption_at_1_per_μm_eV": 3.33, "onset_above_band_gap_eV": 0.16, "onset_of_direct_absorption_at_10_per_μm_eV": 3.34, "direct_absorption_at_589_nm_per_μm": 0, "efficiency_of_an_ideal_solar_cell_0.5_μm_thick_by_direct_absorption_percent": 2.0}, "structure": {"cell": {"a": 9.261, "b": 12.416, "c": 10.088, "beta": 112.34}, "sites": [["Rb", "4e", 0, 0.3482, 0.25], ["Mn", "4e", 0, 0.686, 0.25], ["Ge", "4a", 0, 0, 0], ["Br", "4e", 0, 0.0771, 0.25], ["Br", "8f", 0.1179, 0.2068, 0.6061], ["Br", "8f", 0.188, 0.4295, 0.9477]], "relaxed_in": "r²SCAN+U+rVV10 (U = 1.7 eV on Mn)", "starting_structure": "a calculated one from the Alexandria database"}, "ground_state": {"method": "r²SCAN+U+rVV10", "program": "dft", "energy_above_hull_meV_per_atom": 74, "magnetic_order": "antiferromagnetic"}, "notes_on_the_results": {"notes": ["Every transition is moved up by 0.51 eV, which makes the least direct gap 3.33 eV, as in HSE06. The band gap in HSE06 is 3.17 eV, and without phonons nothing is absorbed between the two.", "The transition across r²SCAN+U+rVV10's least direct gap, at Γ, is weak: its Kane energy 2|p|²/m is 0.95 eV, as a mean over polarisations. The first transition at that point whose mean Kane energy is 1 eV or more lies 0.23 eV higher. But absorption is strong just above that gap, so the transition across the least direct gap doesn't describe the edge.", "Some polarisation reaches 1 per μm at 3.33 eV, and at 3.54 eV all of them do, a spread of 0.21 eV. The first polarisation lies at 6° from c and the last along b, 90° apart.", "Up to 10 eV, the mean ε₂, smoothed by 0.1 eV, has peaks of 2.1 at 3.5 eV, 3.7 at 4.2 eV and 4.8 at 5.6 eV.", "Sunlight (AM1.5G) offers 1.1 mA/cm² above the band gap of 3.17 eV, of which a film 500 nm thick on a mirror, with no reflection at its front, absorbs 0.8 by direct transitions. With only the radiative loss of a perfect absorber with that gap, a film's efficiency would be 2.0%."]}, "run_times": {"this_property": ["HSE06 single point with band energies (16 atoms, 18 k-points, bands at 4 k-points, spin-polarised): 64 s on 16 vCPUs (Intel Xeon).", "PBEsol+U single point (16 atoms, 9 k-points, spin-polarised): 18 s on 4 vCPUs (Intel Xeon).", "HSE06 single point (16 atoms, 18 k-points, spin-polarised): 46 s on 16 vCPUs (Intel Xeon).", "r²SCAN+U+rVV10 single point with independent-particle optics (16 atoms, 84 k-points, 175 bands, k·p interpolation between the k-points, spin-polarised): 3.0 min on 16 vCPUs (Intel Xeon).", "r²SCAN+U+rVV10 single point with independent-particle optics (16 atoms, 84 k-points, 1 k-point for the optics, 48 empty bands, spin-polarised): 2.1 min on 16 vCPUs (Intel Xeon).", "Together these used 1.9 vCPU-hours."]}}